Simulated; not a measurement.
{"formula": "CaZnFe(AsO4)2(O2)", "space_group": "P-1", "property": "surface energy and band edges", "of": {"face": "(1 1 2)", "termination": "half a plane of Ca, with O at 0.24 Å beneath it as cut"}, "method": {"name": "r²SCAN+U (U = 2.5 eV on Fe) on a slab, with HSE06 for the band edges that are marked so", "program": "dft", "known_error": "Magnets with a gap are untested, and on ten faces of other crystals ionisation energies were on average 0.8 eV too low in r²SCAN and 0.4 eV off in HSE06, and up to 1.7 and 1.1 too low. No slab in those tests had a U."}, "notes": ["The slab was started in the crystal's magnetic order, and no other was tried at the face.", "The band edges are the crystal's own, and leave out the face's states in the gap.", "The moments are sizes, for each element's outermost atoms, however deep those lie. Each is within a sphere whose radius is about 0.4 of its atom's shortest bond, so a change in that bond at the face changes the value by that alone.", "The cut leaves half of one plane on each side, and a face that ends in a whole plane can have very different values.", "The cut breaks 5.2 Ca–O (2.27 to 2.61 Å), 3.5 As–O (1.75 Å) and 1.7 O–O (1.31 Å) bonds per nm², for the two new faces together.", "With a U, the d or f electrons at a face may have several states, and no other was sought.", "The slab is bare and stoichiometric. A learned potential (PET-OMat) chose its cut and starting positions, from which r²SCAN+U relaxed it, with its middle held. A reconstruction may have been missed.", "The remaining notes are on the crystal's structure and ground state.", "In our tests on oxides, the gap in r²SCAN with a U missed measured ones by 0.5 eV on average, and was about as often too wide as too narrow.", "r²SCAN+U can choose the wrong magnetic order, or give one to a crystal that really has none."], "caution": "Some of these results are doubtful; see the notes after them.", "structure": {"cell": {"a": 5.202, "b": 5.258, "c": 7.41, "alpha": 73.66, "beta": 73.82, "gamma": 76.55}, "sites": [["Ca", "1a", 0, 0, 0], ["Zn", "1g", 0, 0.5, 0.5], ["Fe", "1f", 0.5, 0, 0.5], ["As", "2i", 0.4374, 0.4203, 0.7889], ["O", "2i", 0.0841, 0.0845, 0.4536], ["O", "2i", 0.2214, 0.665, 0.2491], ["O", "2i", 0.277, 0.2735, 1.0037], ["O", "2i", 0.3375, 0.3105, 0.6211], ["O", "2i", 0.3474, 0.7618, 0.7443]], "relaxed_in": "r²SCAN+U (U = 2.5 eV on Fe)", "starting_structure": "a calculated one from the Alexandria database", "slab": {"atoms": 180, "thickness_A": 19.2, "surface_cell": {"a": 8.88, "b": 12.96, "gamma": 89.6}}}, "values": {"surface_energy_J_per_m2": 0.79, "ionisation_energy_eV": 8.0, "electron_affinity_eV": 7.06, "ionisation_energy_hse06_eV": 9.04, "electron_affinity_hse06_eV": 6.76, "gap_at_face_eV": 0.26, "filled_surface_states_above_valence_top_eV": 0.43, "empty_surface_states_below_conduction_bottom_eV": 0.25, "tensile_surface_stress_averaged_over_directions_N_per_m": 0.2, "outer_atoms_move_out_from_slab_middle_A": {"Ca": -1.04}, "moment_within_spheres_of_topmost_atoms_μB": {"O": 0.06, "Fe": 3.13}, "their_moment_within_spheres_in_the_crystal_μB": {"O": 0.37, "Fe": 3.95}}, "ground_state": {"method": "r²SCAN+U", "program": "dft", "energy_above_hull_meV_per_atom": 88, "magnetic_order": "antiferromagnetic"}, "notes_on_the_results": {"notes": ["Relaxing forms new As–O bonds of 1.75 Å in place of severed ones.", "It moves O atoms by up to 2.1 Å, so the values are of a face that has rearranged, and may no longer end as it was cut.", "Another cut of this face, which the learned potential puts about as low or lower, wasn't calculated to the end or failed a check."]}, "run_times": {"this_property": ["The learned potential PET-OMat, first guess at the structure, which DFT may not use (30 atoms): 10 s on 4 vCPUs (AMD EPYC).", "The learned potential PET-OMat, screening and relaxations of candidate slabs, 6 runs: from 13 s (at most 96 atoms) to 11 min (at most 200 atoms, 4 faces) on 16 vCPUs, summing to 35 min.", "r²SCAN+U single point, 16 runs (spin-polarised): from 20 s (30 atoms, 90 k-points) to 12 min (180 atoms, 12 k-points, cell with vacuum) on 16 vCPUs, summing to 63 min.", "r²SCAN+U single point, 2 runs (spin-polarised, cell with vacuum): 30 min (150 atoms, 44 k-points) and 66 min (180 atoms, 35 k-points) on 32 vCPUs (Intel Xeon).", "r²SCAN+U relaxation in a fixed cell, 6 runs (spin-polarised, cell with vacuum): from 69 s (60 atoms, 15 k-points, 7 steps) to 8.9 min (150 atoms, 10 k-points, 8 steps) on 16 vCPUs, summing to 31 min.", "r²SCAN+U single point with band energies, 5 runs (spin-polarised): from 16 s (30 atoms, 24 k-points, bands at 1 k-point) to 13 min (180 atoms, 12 k-points, bands at 17 k-points, cell with vacuum) on 16 vCPUs, summing to 26 min.", "HSE06 single point with band energies (30 atoms, 24 k-points, bands at 4 k-points, spin-polarised): 60 s on 16 vCPUs (AMD EPYC).", "HSE06 single point, 3 runs (spin-polarised, cell with vacuum): from 7.7 min (60 atoms, 8 k-points) to 45 min (90 atoms, 8 k-points) on 16 vCPUs, summing to 76 min.", "Together these used 113 vCPU-hours.", "These runs were for 4 cuts of its faces together."]}}